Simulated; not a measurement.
{"formula": "TlBa2SbO6", "space_group": "Fm-3m", "property": "electronic permittivity and Born charges", "method": {"name": "HSE06 perturbation theory, with the ions held, on the structure from r²SCAN", "program": "dft", "known_error": "In our tests of HSE06 on 19 crystals without moments, the electronic permittivity was typically 2% from the measured one, and at worst 35% too low."}, "notes": ["The indices and the reflectance, at normal incidence, hold well below the gap and above the vibrations, and the polarisability is by Clausius and Mossotti's relation.", "Tensors have x along a and y in the plane of a and b, and a Born tensor is that of the atom at its site's listed position, with a row for each direction of the field.", "The values leave out spin–orbit coupling."], "caution": "Some of these results are doubtful; see the notes after them.", "structure": {"cell": {"a": 8.42}, "sites": [["Tl", "4a", 0, 0, 0], ["Ba", "8c", 0.25, 0.25, 0.25], ["Sb", "4b", 0.5, 0.5, 0.5], ["O", "24e", 0.2642, 0, 0]], "relaxed_in": "r²SCAN", "starting_structure": "a calculated one from the Open Quantum Materials Database"}, "values": {"electronic_permittivity": 4.61, "refractive_index": 2.15, "principal_refractive_indices": [2.148, 2.148, 2.148], "birefringence": 0.0, "reflectance_below_the_gap": 0.133, "electronic_polarisability_Å3_per_formula_unit": 19.5, "electronic_permittivity_tensor": [[4.61, 0, 0], [0, 4.61, 0], [0, 0, 4.61]], "born_charges_e": [{"site": "Tl", "mean": 3.96}, {"site": "Ba", "mean": 2.73}, {"site": "Sb", "mean": 5.3}, {"site": "O", "mean": -2.45, "tensor": [[-3.68, 0, 0], [0, -1.84, 0], [0, 0, -1.84]]}]}, "ground_state": {"method": "r²SCAN", "program": "dft", "energy_above_hull_meV_per_atom": 5, "magnetic_order": "none"}, "notes_on_the_results": {"notes": ["Where the gap without exact exchange is narrow or closed, as it is here, HSE06's electronic permittivity can be far off.", "The structure's stability wasn't tested in HSE06. In r²SCAN a vibration at Γ is imaginary, at 113i cm⁻¹.", "The remaining notes are on the crystal's structure and ground state.", "The crystal lies 5 meV per atom above another structure of this formula, one built by analogy with a form of Ba₂LaSbO₆, in space group R-3.", "In r²SCAN, a gap as narrow as this crystal's is often half the real one, or less."]}, "run_times": {"this_property": ["HSE06 single point (10 atoms, 4×4×4 k-mesh): 11 s on 16 vCPUs (AMD EPYC).", "HSE06 DFPT permittivity and Born charges with their ground state (10 atoms, 4×4×4 k-mesh, 4×4×4 k-mesh for the field's response in a reduced basis, 8×8×8 k-mesh for the sum of the electric susceptibility, 3×3×3 k-mesh for the exact exchange in that response): 3.9 min on 16 vCPUs (AMD EPYC).", "Together these used 65 vCPU-minutes."]}}